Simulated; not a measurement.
{"formula": "Fr4ZrSe4", "space_group": "I-42m", "property": "refractive index and optical absorption", "method": {"name": "r²SCAN+rVV10 by independent particles, moved to HSE06's gap, without excitons, local fields, phonons or spin–orbit coupling", "program": "dft", "known_error": "In our tests on 54 crystals with direct gaps over 1.2 eV, it missed the refractive index measured below the gap by 3% on average, while Abbe numbers were about a quarter too high, and absorption near the edge was often only half the measured."}, "notes": ["The onsets share the error of HSE06's gap. In our tests on 150 semiconductors to which it gave 1 to 4 eV, HSE06 missed the measured gap by 0.3 eV on average, and was up to about 1 eV too narrow in ionic ones.", "The remaining notes are on the crystal's structure and ground state.", "Nearly all the compounds of Fr from which the hull is built are copies of like elements' compounds, so a missing competing phase is likelier than usual.", "The gap in r²SCAN+rVV10 is typically 20 to 30% too narrow, by our tests.", "With spin–orbit coupling a gap in r²SCAN+rVV10 is usually too narrow, so it needn't be nearer the real one than the gap without."], "values": {"refractive_index_at_long_wavelengths": 2.05, "electronic_permittivity": 4.2, "refractive_index_at_589_nm": 2.16, "refractive_index_at_589_nm_by_polarisation": {"across c": 2.16, "along c": 2.17}, "birefringence_at_long_wavelengths": 0.014, "birefringence_at_589_nm": 0.015, "abbe_number": 11, "onset_of_direct_absorption_at_1_per_μm_eV": 3.36, "onset_above_band_gap_eV": 0.12, "onset_of_direct_absorption_at_10_per_μm_eV": 3.74, "direct_absorption_at_589_nm_per_μm": 0, "efficiency_of_an_ideal_solar_cell_0.5_μm_thick_by_direct_absorption_percent": 1.9}, "structure": {"cell": {"a": 7.359, "c": 14.6}, "sites": [["Fr", "8i", 0.1941, 0.1941, 0.3548], ["Zr", "2a", 0, 0, 0], ["Se", "8i", 0.1975, 0.1975, 0.1018]], "relaxed_in": "r²SCAN+rVV10", "starting_structure": "a guess, made by putting other elements into another crystal's structure, with its cell estimated from like compounds, by learned potentials and a fit to DFT's volumes"}, "ground_state": {"method": "r²SCAN+rVV10", "program": "dft", "energy_above_hull_meV_per_atom": 4, "magnetic_order": "none"}, "notes_on_the_results": {"notes": ["Every transition is moved up by 0.42 eV, which makes the least direct gap 3.24 eV, as in HSE06. That is also its band gap.", "The transition across r²SCAN+rVV10's least direct gap, at Γ, is forbidden or nearly so: its Kane energy 2|p|²/m is under 0.01 eV. The first transition at that point whose mean Kane energy is 1 eV or more lies 0.75 eV higher.", "Some polarisation reaches 1 per μm at 3.35 eV, and at 3.68 eV all of them do, a spread of 0.33 eV. By axis, it is first reached at 3.35 eV across c and 3.68 eV along c.", "Up to 10 eV, the mean ε₂, smoothed by 0.1 eV, has peaks of 6.6 at 4.1 eV, 5.8 at 6.1 eV and 2.8 at 8.0 eV.", "Spin–orbit coupling, which is left out, narrows the band gap by 0.14 eV, but hardly changes the least direct one."]}, "run_times": {"this_property": ["HSE06 single point with band energies (9 atoms, 3×3×3 k-mesh, bands at 5 k-points): 29 s on 32 vCPUs (Intel Xeon).", "r²SCAN+rVV10 single point with independent-particle optics, 2 runs (9 atoms, 75 k-points): 71 s (1 k-point for the optics, 31 empty bands) and 6.0 min (71 empty bands, k·p interpolation between the k-points) on 4 vCPUs (Intel Xeon).", "Together these used 44 vCPU-minutes."]}}